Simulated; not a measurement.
{"formula": "NaPrS2", "space_group": "R-3m", "property": "Bader charges", "method": {"name": "r²SCAN, with Bader's analysis of the density", "program": "our DFT code", "known_error": "In our tests on ten compounds of lanthanides with 4f in the core, our DFT code's charge on the lanthanide was 0.03 to 0.08 e higher than VASP's, and no other element's differed by more."}, "notes": ["A Bader charge is not an oxidation state: in a salt it's usually smaller, and in an alloy it also counts how the atoms share the space.", "Our own script averages the atoms' charges, and gives any maximum of the density on a bond between two like atoms of a non-metal or metalloid to those atoms.", "The remaining notes are on the crystal's structure and ground state.", "Pr is calculated as trivalent, with its 4f electrons held in the core, so their moment and levels are left out. Its PAW file is pslibrary's, regenerated with an added f projector that was set by agreement with VASP.", "The gap in r²SCAN is usually too narrow, but the 4f levels that are left out, above all Pr's and Tb's, can really lie inside a wide gap, and make the real one narrower still."], "caution": "The crystal's structure or ground state is in some doubt; see the notes after the results.", "structure": {"cell": {"a": 4.159, "c": 19.965}, "sites": [["Na", "3a", 0, 0, 0], ["Pr", "3b", 0, 0, 0.5], ["S", "6c", 0, 0, 0.2457]], "relaxed_in": "r²SCAN", "starting_structure": "a calculated one from the Materials Project"}, "values": {"mean_charges_e": {"Na": 0.87, "Pr": 1.96, "S": -1.42}, "mean_basin_volumes_Å3": {"Na": 9.7, "Pr": 19.8, "S": 35.1}}, "ground_state": {"method": "r²SCAN", "program": "our DFT code", "energy_above_hull_meV_per_atom": 0, "magnetic_order_without_4f_moments": "none"}, "notes_on_the_results": {"notes": ["The remaining notes are on the crystal's structure and ground state.", "Only estimates put some other structures of this formula higher, so one may still be lower. They rest on stored DFT results in our DFT code's r²SCAN+rVV10, shifted by a fit to the scale of our DFT code's r²SCAN. Only the shift depends on structures that a learned potential relaxed."]}, "run_times": {"this_property": ["Our DFT code, r²SCAN single point with Bader charges (4 atoms, 392 k-points): 6 s on 4 vCPUs (Intel Xeon)."]}}